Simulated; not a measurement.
{"formula": "TaNi3", "space_group": "P2_1/m", "property": "relaxed structure and ground state", "method": {"name": "rVV10", "program": "VASP 6.6.1", "in_general": "The crystal is relaxed with density functional theory in VASP, a plane-wave PAW code, using rVV10, a nonlocal van der Waals functional, with spin. DFT starts from a learned potential's guess (PET-MAD or PET-OMat) where that lies near the starting structure, and from the starting structure too where the guess goes far. A few collinear magnetic orders are tried wherever a moment survives, and the relaxation keeps the starting symmetry unless such an order lowers it. All this is at 0 K, for perfectly ordered crystals, without zero-point energy, spin–orbit coupling or a Hubbard U. VASP gives the energies, forces and stresses, and our own optimiser moves the atoms and the cell, with the stress corrected for the finite cutoff."}, "values": {"volume_Å3_per_atom": 12.6, "density_g_per_cm3": 11.76, "formation_energy_eV_per_atom": -0.362, "band_gap_eV": 0.0, "magnetic_order": "none"}, "structure": {"cell": {"a": 4.573, "b": 5.159, "c": 8.7, "beta": 100.82}, "sites": [["Ta", "2e", 0.1124, 0.25, 0.3779], ["Ta", "2e", 0.2901, 0.25, 0.8726], ["Ni", "2e", 0.7011, 0.25, 0.1265], ["Ni", "2e", 0.8672, 0.25, 0.6242], ["Ni", "4f", 0.2051, 0.0013, 0.1233], ["Ni", "4f", 0.386, 0.5023, 0.6265]], "relaxed_in": "rVV10", "starting_structure": "a calculated one from the Materials Project", "before_relaxation": {"space_group": "P2_1/m", "cell": {"a": 4.5, "b": 5.078, "c": 8.564, "beta": 100.88}, "sites": [["Ta", "2e", 0.1125, 0.25, 0.3782], ["Ta", "2e", 0.2895, 0.25, 0.8725], ["Ni", "2e", 0.7021, 0.25, 0.1266], ["Ni", "2e", 0.8658, 0.25, 0.6238], ["Ni", "4f", 0.2058, 0.0013, 0.1232], ["Ni", "4f", 0.3859, 0.5026, 0.6267]]}}, "notes_on_the_results": {"notes": ["Relaxed TaNi₃: space group P2_1/m, 16 atoms in the primitive cell, 12.60 Å³ per atom, 11.76 g/cm³", "Neighbours: Ta1 has 12 Ni at 2.58 to 2.66 Å [anticuboctahedron]. Ta2 has 12 Ni at 2.58 to 2.64 Å [cuboctahedron]. Ni1 has 4 Ta (2 at 2.58, 1 at 2.60 and 1 at 2.62 Å) and 8 Ni at 2.59 to 2.64 Å [cuboctahedron]. Ni2 has 8 Ni at 2.56 to 2.70 Å and 4 Ta (2 at 2.58, 1 at 2.60 and 1 at 2.62 Å) [anticuboctahedron]. Ni3 has 8 Ni at 2.57 to 2.64 Å and 4 Ta (2 at 2.62, 1 at 2.64 and 1 at 2.66 Å) [cuboctahedron]. Ni4 has 8 Ni at 2.56 to 2.70 Å and 4 Ta (2 at 2.61 and 2 at 2.63 Å) [anticuboctahedron]. The shortest Ta–Ta distance is 3.61 Å.", "Formation energy: −0.362 eV per atom, from bcc Ta (space group Im-3m) and ferromagnetic fcc Ni (space group Fm-3m).", "Magnetism: no moments. No lower state came from starting with parallel spins.", "Band gap (rVV10): none, so it is a metal. The density of states at the Fermi level, averaged over about 0.1 eV, is 0.50 per eV per atom."]}, "run_times": {"this_calculation": ["VASP, rVV10 single point, 5 runs (16 atoms): from 2.8 min (24 k-points, spin-polarised, light settings) to 7.8 min (240 k-points) on 32 vCPUs (AMD EPYC), summing to 27 min.", "The learned potential PET-OMat, finite-difference Hessian to precondition DFT's relaxation (16 atoms): 9 s on 4 vCPUs (AMD EPYC).", "VASP, rVV10 relaxation (16 atoms, 108 k-points, 4 steps): 15 min on 32 vCPUs (AMD EPYC).", "VASP, rVV10 single point with band energies (16 atoms, 224 k-points, bands at 189 k-points): 24 min on 32 vCPUs (AMD EPYC).", "Together these used 35 vCPU-hours."]}}